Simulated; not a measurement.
{"formula": "K4ZnBi2", "space_group": "C222_1", "property": "orbital make-up of the electronic states", "method": {"name": "r²SCAN+rVV10, with Löwdin's projections of the states", "program": "our DFT code", "known_error": "In our tests on 61 crystals, our DFT code and VASP agreed within 0.05 eV on a centre and 1 point on a share nine times in ten, but another choice of orbitals often changes a share by 10 to 60% of itself, and typically moves a centre by 0.1 eV, or by 0.3 for an early metal's d and 0.7 for a metal's p."}, "notes": ["Our DFT code projects the states on free atoms' orbitals, made orthogonal by Löwdin's method, and our own script averages over energy, so counts and shares are approximate.", "A shell's centre is the mean energy of the middle 80% of its filled states, over all its element's atoms, and its marks are the means around their 10% and 90% points. Its count includes its share of the bonds, so a formally empty shell has one too.", "In our tests against measurement (in arXiv:1505.05245 and arXiv:2007.11150), r²SCAN put the d states of Zn and Cd 1.6 to 3.2 eV too high.", "Energies are from the valence-band top, and states are counted down to −17 eV. A shell may have gaps between its marks, so its centre is a mean and needn't be a level. Weight in a distant band can pull a mark far out, and the centre too.", "The shares of the highest filled and the lowest empty state are means over any states that are degenerate with them. Those within 0.3 eV can differ, since a flatter band nearby can outweigh that state.", "These states are calculated without spin–orbit coupling, which would split Bi 6p, and could mix or swap the make-up of the band edges.", "The remaining notes are on the crystal's structure and ground state.", "The ground state's two gaps alone don't show whether spin–orbit coupling has inverted the bands.", "Without spin–orbit coupling, the gap in r²SCAN+rVV10 of a compound of Pb, Bi or Po can be far wider than the real one, as it is in PbTe and Bi₂Te₃.", "With spin–orbit coupling a gap in r²SCAN+rVV10 is usually too narrow, unless the bands are inverted, so it needn't be nearer the real one than the gap without."], "caution": "Some of these results are doubtful; see the notes after them.", "structure": {"cell": {"a": 6.237, "b": 10.455, "c": 17.098}, "sites": [["K", "4a", 0.1148, 0, 0], ["K", "4b", 0, -0.0011, 0.25], ["K", "8c", 0.1035, 0.3352, 0.8954], ["Zn", "4b", 0, 0.3353, 0.25], ["Bi", "8c", 0.1127, 0.326, 0.107]], "relaxed_in": "r²SCAN+rVV10", "starting_structure": "a measured one from the Crystallography Open Database"}, "values": {"filled_shells": {"K 3p": {"electrons_per_atom": 6.0, "centre_eV": -14.78, "lower_mark_eV": -15.0, "upper_mark_eV": -14.5}, "Zn 3d": {"electrons_per_atom": 10.0, "centre_eV": -6.89, "lower_mark_eV": -6.9, "upper_mark_eV": -6.8}, "Bi 6s": {"electrons_per_atom": 1.8, "centre_eV": -9.76, "lower_mark_eV": -10.0, "upper_mark_eV": -8.0}, "Bi 6p": {"electrons_per_atom": 4.6, "centre_eV": -0.84, "lower_mark_eV": -2.6, "upper_mark_eV": -0.2}}, "shares_within_0.3_eV_of_the_valence_band_top_percent": {"Bi 6p": 92, "Zn 3d": 1, "the rest": 7}, "shares_within_0.3_eV_of_the_conduction_band_bottom_percent": {"Bi 6s": 19, "Bi 6p": 16, "Zn 3d": 1, "the rest": 64}, "shares_of_the_highest_filled_state_percent": {"Bi 6p": 94, "Zn 3d": 1, "the rest": 5}, "shares_of_the_lowest_empty_state_percent": {"Bi 6s": 21, "Bi 6p": 9, "Zn 3d": 1, "the rest": 69}}, "ground_state": {"method": "r²SCAN+rVV10", "program": "our DFT code", "energy_above_hull_meV_per_atom": 0, "magnetic_order": "none"}, "notes_on_the_results": {"notes": ["The highest energy at which K 3p holds most of the states is −14.53 eV, and the next band begins 4.40 eV above that.", "The rest of the states lies in shells that aren't named, such as most elements' outer s, or in no orbital, as between the atoms. At the conduction-band bottom it is so large that the named shells are a poor description. Most metals' empty p shells aren't projected on, so their neighbours' counts and shares take in part of that weight."]}, "run_times": {"this_property": ["Our DFT code, r²SCAN+rVV10 single point with density of states (14 atoms, 108 k-points, 484-point k-mesh for the density of states): 2.2 min on 16 vCPUs (AMD EPYC)."]}}